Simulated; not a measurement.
{"formula": "V3Ge", "space_group": "Pm-3n", "property": "barrier to an atom's migration", "of": {"atom": "V", "mechanism": "vacancy", "path": "the easiest"}, "method": {"name": "r²SCAN in a supercell, on paths from nudged elastic bands in the learned potential PET-OMat", "program": "The DFT code, with UPET 0.3.1 and ASE 3.30 for the paths", "known_error": "For vacancies in eight pure metals in our tests, plain r²SCAN missed measured barriers by 0.12 eV on average."}, "notes": ["The barrier is the least energy, above the lowest form of one isolated vacancy, at which the hops that were found join into an endless path. The energy to make the vacancy, its binding to other defects, and zero-point motion are left out.", "The supercell has 64 atoms and repeats every 9.5 Å, with the crystal's lattice held. The vacancy is neutral, since the crystal is a metal.", "The potential's own figures come from structures that the learned potential PET-OMat relaxed and DFT didn't. The potential was trained on PBE.", "Only hops between V's own sites were tried, though in an alloy a path through another element's may be lower.", "Within one search, any second potential only recalculates the energies, with no atom moved, and its figures aren't given here.", "The search follows a limited number of forms and hops, and can miss a lower path.", "Fixed settings of the search for hops, unless a run says otherwise: BFGS relaxes the defect's forms to 0.015 eV/Å or for 150 steps, whichever comes first. Each hop is first relaxed halfway along, in up to 5 of the roomiest ways past the atoms in between. Only hops that may bear on a barrier, and a few more, get a band, by one of those ways. Another way gets one only if its middle lies below that band's top, so a lower way can be missed. A band starts with 5 to 9 images between its ends, and has springs of 1 eV/Å² and the improved tangent. FIRE moves it to 0.3 eV/Å or for 25 steps, and then, with its top image climbing and looser limits for the others, to 0.04 eV/Å or for 80 steps. A band that passes a resting place is split there. A top image that hasn't settled is then moved on its own, by BFGS. A hop is given up if its ends relax to other places, if over 0.12 eV/Å is left on its top image, or if an atom jumps over 2.2 Å between images. In a larger cell BFGS relaxes each form and saddle to 0.01 eV/Å or for 110 steps, with a saddle kept from moving along its unstable mode, or along its band if none is found. It counts as lost there if its fastest atom's distance to one of its 4 nearest neighbours changes by over 0.3 Å. Any band still running 120 minutes into the search is stopped, and so is any relaxation at 180 minutes.", "Fixed settings of the denser bands in PET-OMat: up to 12 hops that still have no saddle, and may decide the easiest path or the barrier that was asked for, get such bands from two starts, and keep the lower. Those have 7 to 35 images between their ends, whatever number the run has set, and springs of 5 eV/Å². FIRE moves them whole for up to 250 steps, and only then do their top images climb, by BFGS. They are given up 220 minutes into the search, and in this potential the search's other two limits on time are 180 minutes longer than usual.", "Fixed settings of DFT's correction of a hop: it takes up to 10 quasi-Newton steps, which start from the potential's force constants and move no atom over 0.2 Å. They end once the next is predicted to change the energy by under 0.02 eV, or 0.06 after the last that is allowed, and that change is added. A saddle whose first forces reach 0.15 eV/Å (rms) is also tested by a step off it, if any step is left."], "caution": "Some of these results are doubtful; see the notes after them.", "values": {"barrier_eV": 0.76, "path_crosses_the_crystal": "along ⟨100⟩, or along a like direction in a separate row", "hops_calculated_in_DFT": [{"between": "two V sites", "length_Å": 2.37, "direction": "along ⟨100⟩", "saddle_above_the_lowest_form_eV": 0.76}], "neighbours_of_the_moving_atom": {"at_the_limiting_saddle": "2 Ge at 2.50 Å and 4 V at 2.69 Å", "nearest_other_atom_there": "Ge at 3.33 Å", "nearest_Ge_there_had_they_not_moved": "2.37 Å", "nearest_Ge_when_it_is_on_its_lattice_site": "4 at 2.65 Å"}, "by_the_learned_potential_alone": {"barrier_without_size_correction_eV": null, "energies_along_the_limiting_hop_without_size_correction_eV": [0.0, 0.25, 0.66, 0.84, 0.63, 0.23, 0.0], "limiting_hop_bows_by_Å": 0.0}}, "structure": {"cell": {"a": 4.736}, "sites": [["V", "6c", 0.25, 0, 0.5], ["Ge", "2a", 0, 0, 0]], "relaxed_in": "r²SCAN", "starting_structure": "a measured one from the Crystallography Open Database"}, "ground_state": {"method": "r²SCAN", "program": "dft", "energy_above_hull_meV_per_atom": 0, "magnetic_order": "ferromagnetic", "kind_of_order_is_decided_in_this_method": false}, "notes_on_the_results": {"notes": ["The barrier isn't corrected for the strain between the defect and its periodic copies, which is often worth 0.1 eV. The potential's correction, from a cell of 256 atoms (16.4 Å), wasn't applied, since its energies shift there against each other by up to 0.16 eV, which is more than strain would explain, so the cell's size may matter more than usual. With the larger cell's energies, the potential's own barrier would go from 0.84 to 0.68 eV. No elastic band was run there, and its forms and saddles were only relaxed again, so one of them may have turned into another.", "The supercell's net moment is 3.4 μB with the vacancy at rest, and 0.0 at the saddle. Each was started from one pattern of spins, and other states of the spins or orbitals, which weren't searched, could shift the barrier.", "On the potential's vacancy and saddle, r²SCAN found forces of 0.13 eV/Å (rms). Relaxing them in r²SCAN moved atoms by up to 0.08 Å. That took 1 step for the vacancy and 1 step for the saddle.", "Of 2 candidate hops, the potential has a finished band for each. With no correction for the cell's size, it has the limiting hop's top at 0.84 eV. The lowest hop that this calculation left to the potential is one of 2.90 Å along ⟨211⟩, with its top at 1.74 eV.", "Joining hops into one network in all three directions takes 1.83 eV with a size correction, by a calculation that rests partly on structures which only the potential relaxed.", "The potential's own barrier has no value, since the top of a hop that may decide the barrier changes from 0.84 to 0.68 eV between supercells of 64 and 256 atoms. Taken as they stand, its energies give 0.84 eV in this supercell. PET-OMat takes no spins as input, and learned mostly from parallel ones.", "The remaining notes are on the crystal's structure and ground state.", "The magnetic order is undecided, since the lowest states are too close to rank with confidence. DFT often gives a metal weak moments that the real one lacks, so this one's may not be real."]}, "run_times": {"this_property": ["The learned potential PET-OMat, relaxations and nudged elastic bands for a vacancy's hops, then single points of the smaller cell in MACE-MPA-0 (63 atoms, at least 2 paths, minima and saddles relaxed again with 255 atoms): 68 s on 16 vCPUs (AMD EPYC).", "The learned potential PET-OMat, finite-difference Hessian to precondition DFT's steps, 2 runs (63 atoms): 55 to 57 s each on 4 vCPUs (AMD EPYC).", "r²SCAN single point, 6 runs (63 atoms, 54 k-points, spin-polarised): 3.8 to 10 min each on 16 vCPUs, summing to 36 min.", "Together these used 10 vCPU-hours."]}}